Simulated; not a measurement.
{"film": "amorphous Ga₂O₃", "defect": "one H in an oxygen vacancy", "series": "Single H atoms in oxygen vacancies in amorphous Ga₂O₃, from site to site", "method": "Plane-wave PAW DFT in our DFT code, at the one k-point (¼, ¼, ¼) and at the film's own fixed lattice. r²SCAN found the structures, with the middle of a smooth cutoff at 330 eV in the searches and then at 540 eV. HSE06, DD-PBE0 and HISS are single points at those structures, at 510 eV. DD-PBE0 has 1/ε∞ = 0.307 of exact exchange, by the film's calculated ε∞, and HISS is a double range-separated hybrid. An even number of electrons was relaxed without spin, and then tested for a lower magnetic state in r²SCAN, but in the hybrids only at saddles with a narrow gap. \"HSE06, relaxed\" is no single point, but has each structure converged again in HSE06. At each charge DFT relaxed starting structures about the site, and for a full shell that stayed there a learned potential proposed more. The lowest form at the site was taken, which needn't be the lowest in the cell. Where hops were searched, it then settled, step by step, into any lower minimum that it reaches with its electrons kept, either over less than 0.2 eV or, if that minimum is no hop away, by a way no higher than its lowest hop. Values are for the settled form unless they say otherwise. Only forms with the H on metal were searched, and a hydroxyl beside trapped electrons may lie lower. Further electrons count as the defect's if a metal within 4.2 Å of the H has a good share of them, so their trap may be a new bond beside it. Some starts at −1 moved metals or an O by 1 to 3 Å to make room for one, and how fast such a form arises is unknown. The learned potential followed up only the first round of those starts, and only where that gave a new or lower form. A formation energy has the Fermi level at the conduction edge, counts O from ½O₂ and H from ½H₂ at rest, and has Kumagai and Oba's correction for a charge's images. A level (q/q′) is the Fermi level at which those charges tie. Levels are counted from the same method's conduction edge in the perfect cell, with its atoms at rest, so a negative one is in the gap and a positive one in the band. That edge is at Γ, from a 2×2×2 mesh. Electrons that spread over more than a quarter of the atoms are the band's, and give no value. Atoms' shares and charges, lengths and harmonic wavenumbers are r²SCAN's. A free energy adds the ideal gas and three modes for each atom that comes or goes, and no other change in the film's vibrations or edges. To see whether the glass itself had relaxed, each full shell's form was undone, with any missing O put back in the best of up to 25 holes. A form one hop away wasn't, and may include such a gain. It's the end of one of the lowest few hops, and others may end lower. In, Ga and Zn count as bonded to O within 2.65, 2.35 and 2.5 Å, and to H within 2.45, 2.2 and 2.25. A bond to O is broken or made if it passes that by 0.15 Å on both sides. Coordinates are in Å from the O, the vacant site, the H or the middle of two H.", "film's_making": "The film is modelled by 8 cubic, periodic and stoichiometric cells of 180 atoms, with no surface and no hydrogen of their own. A learned potential cooled each from a melt, at 10 K/ps from 1,900 to 700 K, at no pressure. r²SCAN relaxed the cells to zero pressure, though a cube keeps a shear stress of about 1 GPa, and aged them: it put a vacancy (neutral, and +2) or a proton at each O, or a hydride beside each metal atom, relaxed, undid that and relaxed again, and kept any form that was over 0.04 eV lower with no O–O or metal–metal bond. A wider search can still find lower ones. A sputtered or ALD film isn't made so, and its structure may differ.", "known_errors": "At 34 sites r²SCAN's search was repeated with twice the effort and another seed. Of their 60 forms, 49 kept their energy within 0.05 eV. Seven came out lower, by up to 0.4 eV (about 30% of r²SCAN's gap), and four higher, by up to 0.75. Forms in five compositions were relaxed again in cells eight times as large, in r²SCAN at the lower cutoff and with no new search. Some bare vacancies then gave their electrons to the band, and fell by 0.4 to 1.5 eV (30% of r²SCAN's gap or more), so the small cell can hold forms that a film wouldn't. They were all three neutral ones whose filled level lay within 0.3 eV of the conduction edge, three of 13 from there to 0.7, and seven of nine at +1 within 0.6, but none of 13 deeper forms. With electrons kept at the defect, 39 levels moved by 0.05 eV (root mean square; 4% of that gap), and 81 formation energies by 0.06, but 20 others, in which more than five atoms move over 0.5 Å, by 0.18 (15%). At the same structures, 16 r²SCAN levels differed in VASP by 0.04 eV, and 40 formation energies by 0.07 (root mean squares; 3 and 5% of the gap). From each method's conduction edge, 29 levels lay on average 0.57 eV higher in r²SCAN than in the RPA with G₀W₀'s edge, and 0.40 higher in HSE06 (19 and 14% of G₀W₀'s gap). DD-PBE0's and HISS's differed from the RPA's by 2 and 5% of it (root mean squares), though their gaps are 17% wider. Those tests were made before starts that rearrange the film were added at −1. With about twice the starts, that form's energy then stayed within 0.05 eV at 11 of 16 sites, fell at two, by up to 0.7 eV (about half of r²SCAN's gap), and rose at three, by up to 0.5. In cells eight times as large, 20 forms with two electrons trapped beside one H were relaxed again too. Five of the nine whose filled level lay over r²SCAN's conduction edge or within 0.3 eV of it gave them to the band, but none of 11 deeper ones. With their electrons kept, their levels moved by 0.05 eV (root mean square; 3% of r²SCAN's gap). ", "lab_check": "We found no measured thermodynamic level or formation energy of this defect in an amorphous film, so those and their trends with composition are unchecked. In crystalline ZnO, r²SCAN makes H on an O site a shallow donor, as is observed. Five of hydrogen's harmonic wavenumbers in crystalline ZnO and In₂O₃ were 5.3% from measured ones in r²SCAN (root mean square, with the stretches' anharmonicity taken out), which just misses our bar of 5%. This defect's two were 8% low and 5% high. HSE06's gap of amorphous InGaZnO₄ is 21% under measured ones, and DD-PBE0's and HISS's are 8 to 9% over.", "cell": {"atoms": "Ga72 O108", "side_Å": 12.95, "film's_density_g/cm³": 5.26}, "site": "cell 1, site 108 (Ga3), an O that was chosen at random, apart from its cell's others", "that_O_in_the_perfect_film": {"its_metals_(and_how_many_O_each_has)": "Ga at 1.81 Å (5 O), Ga at 1.89 Å (5 O), Ga at 1.90 Å (4 O)", "Bader_charge_e": -1.32, "electron's_potential_energy_over_the_mean_at_O_eV": -0.1, "atoms_within_3.5_Å_xyz": "O 0.00 0.00 0.00; Ga 0.19 -0.83 1.60; Ga -1.57 0.21 -1.03; Ga 1.12 0.94 -1.22; O -0.42 1.12 -2.23; O 1.93 0.60 1.67; O -1.77 -1.32 1.77; O -2.68 0.88 0.37; O 1.10 2.61 -0.41; O -1.87 -1.64 -1.51; O 1.99 -0.33 -2.20; O 0.86 -2.75 -1.10; Ga 1.51 2.38 1.37; O 0.95 -2.56 1.66; O -0.10 -0.13 3.31; Ga -2.70 0.25 2.13"}, "cell's_gap_eV": {"r²SCAN": 2.5, "HSE06": 3.66, "DD-PBE0": 4.97, "HISS": 4.72, "HSE06, relaxed": 3.69}, "calculated_static_permittivity_in_the_correction": 11.1, "charges": [{"charge": "+1", "starting_structures": "24", "hydrogen_is": "H on metal", "hydrogen": [{"nearest_O_Å": 2.538, "its_metals": "Ga at 1.64 Å (4 O), Ga at 1.85 Å (4 O)", "Bader_charge_e": -0.46}], "from_the_chosen_site_Å": 0.24, "film's_change": {"furthest_move": "Ga by 0.70 Å", "move_over_0.5_Å": "1 Ga", "bonds_made": "1 Ga–O"}, "atoms_within_3.5_Å_xyz": "H 0.00 0.00 0.00; Ga 0.33 -0.68 1.46; Ga -1.38 0.37 -1.17; O 1.98 0.70 1.43; O -1.65 -1.20 1.64; O -0.20 1.24 -2.30; O -2.45 1.02 0.24; O -1.66 -1.47 -1.63; Ga 1.57 1.49 -1.84; O 1.01 -2.53 -1.23; O 1.08 -2.40 1.51; O 1.19 2.78 -0.57; O 0.03 0.01 3.16; Ga 1.60 2.51 1.19; Ga -2.55 0.37 2.02; O 2.19 -0.12 -2.46; Ga -0.77 -3.09 -1.33", "H's_wavenumbers_cm⁻¹": [1664, 958, 631], "formation_energy_eV": {"r²SCAN": 4.24, "HSE06": 4.43, "DD-PBE0": 5.07, "HISS": 5.22, "HSE06, relaxed": 4.44}, "of_which_the_images'_correction_in_r²SCAN_eV": 0.14, "a_lower_form_one_hop_away": {"hop": "from H on metal to a hydroxyl", "barrier_in_r²SCAN_eV": 1.4, "formation_energy_eV": {"r²SCAN": 3.81, "HSE06": 3.91, "DD-PBE0": 4.57, "HISS": 4.75, "HSE06, relaxed": 3.93}}, "to_add_for_a_free_energy_eV": {"for its O, against 0.2 bar of O₂": {"100 °C": -0.4}, "for its H, against 0.05 bar of H₂": {"100 °C": 0.32, "250 °C": 0.44}, "note": "Those two gases can't be in equilibrium together. In H₂, water sets a far lower potential for O, which wasn't calculated."}}, {"charge": "0", "starting_structures": "11, of which 2 gave electrons to the conduction band and 1 trapped their charge elsewhere in the film", "hydrogen_is": "H on metal", "hydrogen": [{"nearest_O_Å": 2.463, "its_metals": "Ga at 1.58 Å (3 O), Ga at 1.73 Å (5 O)", "Bader_charge_e": -0.44}], "trapped_electrons": {"of_the_highest_filled_level": "Ga with 3 O has 55% (and gains 0.64 e)"}, "from_the_chosen_site_Å": 0.98, "film's_change": {"furthest_move": "O by 2.19 Å", "move_over_0.5_Å": "3 O and 3 Ga", "bonds_broken": "5 Ga–O", "bonds_made": "5 Ga–O"}, "trapped_electrons'_Kohn–Sham_level_eV": {"r²SCAN": -1.28, "HSE06": -1.91, "DD-PBE0": -3.07, "HISS": -2.61, "HSE06, relaxed": -1.95}, "formation_energy_eV": {"r²SCAN": 5.11, "HSE06": 5.01, "DD-PBE0": 5.07, "HISS": 5.25, "HSE06, relaxed": 5.01}}, {"charge": "−1", "starting_structures": "60, of which 14 gave electrons to the conduction band, 6 trapped their charge elsewhere in the film and 3 went to another place or bonding", "hydrogen_is": "H on metal", "hydrogen": [{"nearest_O_Å": 2.387, "its_metals": "Ga at 1.52 Å (4 O)", "Bader_charge_e": -0.35}], "trapped_electrons": {"of_the_highest_filled_level": "Ga with 3 O has 7% (and gains 0.66 e), Ga with 3 O has 7% (and gains 0.61 e)", "closest_of_those_metals": "Ga–Ga at 2.45 Å, against 3.34 in the perfect film"}, "from_the_chosen_site_Å": 2.54, "film's_change": {"furthest_move": "Ga by 0.81 Å", "move_over_0.5_Å": "2 Ga and 2 O", "bonds_broken": "2 Ga–O", "bonds_made": "3 Ga–O"}, "atoms_within_3.5_Å_xyz": "H 0.00 0.00 0.00; Ga -0.92 0.64 -1.03; O -0.57 0.14 2.32; O -0.68 -1.02 -2.21; O 2.53 -0.64 -0.10; O 1.52 2.19 -0.23; O -1.44 2.26 0.15; Ga -0.96 1.93 1.86; O -0.24 2.09 -2.24; O -2.76 0.46 -1.33; Ga -2.06 -1.17 2.04; Ga 1.11 -0.13 3.08; Ga 3.08 1.07 0.60; Ga 1.73 1.94 -2.08; O 1.77 0.20 -2.92; Ga 2.55 -2.08 1.14", "H's_wavenumbers_cm⁻¹": [2074, 836, 553], "trapped_electrons'_Kohn–Sham_level_eV": {"r²SCAN": -1.84, "HSE06": -2.71, "DD-PBE0": -3.89, "HISS": -3.48, "HSE06, relaxed": -2.73}, "formation_energy_eV": {"r²SCAN": 3.88, "HSE06": 3.49, "DD-PBE0": 3.06, "HISS": 3.46, "HSE06, relaxed": 3.46}, "of_which_the_images'_correction_in_r²SCAN_eV": 0.08, "to_add_for_a_free_energy_eV": {"for its O, against 0.2 bar of O₂": {"100 °C": -0.4}, "for its H, against 0.05 bar of H₂": {"100 °C": 0.33}, "note": "Those two gases can't be in equilibrium together. In H₂, water sets a far lower potential for O, which wasn't calculated."}}], "level_(+1/−1)_from_the_conduction_edge_eV": {"r²SCAN": -0.18, "HSE06": -0.47, "DD-PBE0": -1.01, "HISS": -0.88, "HSE06, relaxed": -0.49}, "that_level_with_the_lower_forms_one_hop_away_eV": {"r²SCAN": 0.03, "HSE06": -0.21, "DD-PBE0": -0.76, "HISS": -0.64, "HSE06, relaxed": -0.23}, "stable_charge_at_the_conduction_edge,_before_any_hop": {"r²SCAN": "−1", "HSE06": "−1", "DD-PBE0": "−1", "HISS": "−1", "HSE06, relaxed": "−1"}, "those_methods_agree_on_it": true, "formation_energy_of_this_site's_vacancy_with_no_H,_before_any_settling_elsewhere,_by_charge_eV": {"+2": {"r²SCAN": 6.23, "HSE06": 6.64, "DD-PBE0": 7.87, "HISS": 7.94, "HSE06, relaxed": 6.68}, "0": {"r²SCAN": 3.72, "HSE06": 3.59, "DD-PBE0": 3.74, "HISS": 4.07, "HSE06, relaxed": 3.58}}, "energy_of_filling_it_from_H₂,_for_each_H,_with_electrons_at_the_conduction_edge_eV": {"from charge 0 to +1": {"r²SCAN": 0.52, "HSE06": 0.84, "DD-PBE0": 1.33, "HISS": 1.15, "HSE06, relaxed": 0.86}, "from charge +2 to +1": {"r²SCAN": -1.98, "HSE06": -2.22, "DD-PBE0": -2.8, "HISS": -2.72, "HSE06, relaxed": -2.23}}, "notes": ["In r²SCAN, the other charge is the stable one after that hop."], "note_on_the_runs": "A run of rough relaxations has up to four, with the time of all and the steps of the longest.", "run_times": ["rough r²SCAN relaxations of a search, in our DFT code, 13 runs (180 atoms): 7 to 24 s each on one H200.", "relaxations with a learned potential, and not DFT, 2 runs (180 atoms): 8 to 9 s each on one shared H100.", "rough r²SCAN relaxations of a search, in our DFT code, 31 runs (180 atoms): 116 to 2,288 s each on 4 vCPUs (AMD EPYC, Intel Xeon).", "r²SCAN relaxation and single point, in our DFT code, 2 runs (180 atoms): 15 to 22 s each on one H200.", "single points in HSE06, DD-PBE0, HISS, with the search for lower states, in our DFT code, 2 runs (180 atoms): 41 to 42 s each on one H200.", "HSE06 relaxation and single point, in our DFT code, 2 runs (180 atoms): 21 to 25 s each on one H200.", "r²SCAN force constants by finite differences, in our DFT code, 2 runs (180 atoms): 221 to 261 s each on 8 vCPUs (AMD EPYC).", "r²SCAN relaxation and single point, in our DFT code, 2 runs (180 atoms): 282 to 367 s each on 8 vCPUs (AMD EPYC, Intel Xeon).", "single points in HSE06, DD-PBE0, HISS, with the search for lower states, in our DFT code, 2 runs (180 atoms): 43 to 128 s each on one H100.", "HSE06 relaxation and single point, in our DFT code, 2 runs (180 atoms): 21 to 45 s each on one H100.", "the molecule O₂ in each method, in our DFT code (2 atoms): 46 s on one H200.", "the molecule H₂ in each method, in our DFT code (2 atoms): 47 s on one H200.", "r²SCAN force constants by finite differences, in our DFT code (180 atoms): 10 s on one H200.", "single points in r²SCAN, HSE06, DD-PBE0, HISS, with the search for lower states, in our DFT code (180 atoms): 126 s on one H200.", "single points in HSE06, with the search for lower states, in our DFT code (180 atoms): 99 s on one H200."]}